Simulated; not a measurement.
{"formula": "TiIrPdCu", "space_group": "F-43m", "property": "Mössbauer parameters", "of": {"nucleus": "193Ir"}, "method": {"name": "r²SCAN", "program": "dft", "known_error": "In our tests its isomer shifts missed 7 measured ones by 0.12 mm/s on average, of a range of 2.5, but none was in an alloy."}, "notes": ["The parameters are for atoms at rest. They are calculated with harder PAW data than usual. Velocities are for the γ ray of 73 keV.", "The isomer shift is against Ir metal, from the density at the nucleus by a straight line that is fitted to the measured shifts of 7 sites. So few sites make the known error itself unsure, and five of them are complex ions, which we calculated in salts of our own choice.", "The values leave out spin–orbit coupling."], "values": {"sites": {"Ir": {"isomer_shift_mm_per_s": 0.72, "quadrupole_splitting_mm_per_s": 0}}}, "structure": {"cell": {"a": 6.067}, "sites": [["Ti", "4a", 0, 0, 0], ["Ir", "4c", 0.25, 0.25, 0.25], ["Pd", "4d", 0.75, 0.75, 0.75], ["Cu", "4b", 0.5, 0.5, 0.5]], "relaxed_in": "r²SCAN", "starting_structure": "a calculated one from the Alexandria database"}, "ground_state": {"method": "r²SCAN", "program": "dft", "energy_above_hull_meV_per_atom": 71, "magnetic_order": "none"}, "notes_on_the_results": {"notes": ["By Löwdin's projections, Ir's d orbitals hold 8.16 electrons. These counts move charge from anions to cations, so they compare only between sites with like neighbours, and to about 0.03 electron."]}, "run_times": {"this_property": ["r²SCAN single point with electric field gradients, 2 runs (4 atoms, 800 eV cutoff): 85 s (19×19×19 k-mesh) and 3.1 min (26×26×26 k-mesh) on 4 vCPUs (Intel Xeon).", "r²SCAN single point (4 atoms, 16×16×16 k-mesh): 31 s on 4 vCPUs (Intel Xeon).", "Together these used 20 vCPU-minutes."]}}